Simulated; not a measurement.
{"formula": "BiI3", "space_group": "P-31m", "property": "doping limits", "method": {"name": "r²SCAN+rVV10 supercells of the charged native defects, at one k-point, corrected for their size, and set against HSE06's band edges", "program": "VASP 6.6.1, with our DFT code for the band edges and the permittivity, and pydefect 0.10.1 for the correction", "known_error": "Where two crystals' limits differed by 0.75 eV or more, the one with the lower value had reached the higher measured carrier density in 26 of 26 p-type pairs, mostly against three oxides, and 36 of 47 n-type ones, and in wide gaps the limits can be too hopeful by 0.7 eV or more."}, "notes": ["The limits are from vacancies of Bi and I; interstitial Bi and I; the antisites I on Bi and Bi on I. Net charges are in brackets, with any spin. With its electrons paired, each is taken at its usual charges, or, if it has none, at growing charges of both signs, up to one that is too great for it, and beyond 4 only as far as its ions' full charges lead. Unpaired electrons are tried where one of those states has a level for them. A listed state needn't be the defect's stable one anywhere in the gap, and at a high charge may include carriers that the host traps beside it. The supercell has 48 atoms, and its images lie 13.0 Å apart. There, at one mean-value k-point, away from Γ, VASP relaxed 43 defect structures with PBEsol, and then, with r²SCAN+rVV10, each defect's best at each charge that it held. A relaxation stops, often at its first step in the second functional, once it is predicted to gain under 4 meV more in the first or 8 meV in the second, and that gain is counted. One that runs out of steps may have up to 50 meV left. The size correction (after Kumagai and Oba) uses a static permittivity of 6.0 to 17.3 by axis.", "A limit is the Fermi level at which the first of these native defects costs nothing, and says nothing of whether a dopant dissolves or is shallow. The growth may be as rich in I as the element is at 0 K, and isn't limited by the hot gas.", "The remaining notes are on the crystal's structure and ground state.", "Without spin–orbit coupling, the gap in r²SCAN+rVV10 of a compound of Pb, Bi or Po can be far wider than the real one, as it is in PbTe and Bi₂Te₃.", "With spin–orbit coupling a gap in r²SCAN+rVV10 is usually too narrow, so it needn't be nearer the real one than the gap without."], "caution": "Some of these results are doubtful; see the notes after them.", "values": {"host_band_gap_eV": 2.88, "p_type_limit_above_valence_band_eV": 0.5, "n_type_limit_below_conduction_band_eV": null, "growth_for_these_limits": "the best for each doping"}, "structure": {"cell": {"a": 7.532, "c": 7.001}, "sites": [["Bi", "2c", "1/3", "2/3", 0], ["I", "6k", 0.3336, 0, 0.2572]], "relaxed_in": "r²SCAN+rVV10", "starting_structure": "a calculated one from the Materials Project"}, "ground_state": {"method": "r²SCAN+rVV10", "program": "our DFT code", "energy_above_hull_meV_per_atom": 0, "magnetic_order": "none"}, "notes_on_the_results": {"notes": ["Aligned by the mean electrostatic potential, HSE06's valence-band top lies 0.23 eV below r²SCAN+rVV10's, and its conduction-band bottom 0.10 eV above r²SCAN+rVV10's, whose gap is 2.55 eV with the supercell's settings. These values leave out spin–orbit coupling, which narrows the ground state's gap by 1.29 eV. The chemical potentials are bounded by the crystal's competing phases, calculated in our DFT code with r²SCAN+rVV10 at 0 K. Any lower form of its own formula is ignored.", "p-type limit: 0.50 eV, counted from the valence-band top into the gap. With the Fermi level there, interstitial Bi (3+) costs nothing. This is in the growth that favours p-type doping most, with chemical potentials, counted from the elements at 0 K, of −2.04 eV for Bi and 0.00 eV for I, in equilibrium with elemental I.", "In that growth, with the Fermi level at the valence-band top, the formation energies, in the order in which the donors would pin it, are −1.51 eV for interstitial Bi (3+), −0.89 eV for Bi on I (4+), −0.13 eV for interstitial I (+), 0.41 eV for Bi on I (3+, spin 1/2), 0.24 eV for the I vacancy (+), 0.48 eV for interstitial Bi (2+, spin 1/2), 0.62 eV for I on Bi (2+), 1.57 eV for Bi on I (2+), 0.80 eV for I on Bi (+, spin 1/2) and 2.77 eV for Bi on I (+, spin 1/2). Interstitial Bi (3+) has 6 I at 3.09 Å.", "n-type limit: not settled, since the whole cell rearranged around one form of I on Bi (4−), which might pin first. The structures that did settle put it at 0.42 eV or more, counted from the conduction-band bottom into the gap. With the Fermi level at that value, the Bi vacancy (3−) costs nothing. This is with chemical potentials, counted from the elements at 0 K, of 0.00 eV for Bi and −0.68 eV for I, in equilibrium with elemental Bi.", "In that growth, with the Fermi level at the conduction-band bottom, the formation energies, in the order in which the acceptors would pin it, are −1.26 eV for the Bi vacancy (3−), −0.40 eV for Bi on I (3−, spin 1/2), −0.23 eV for Bi on I (2−), −0.24 eV for Bi on I (4−), −0.06 eV for the I vacancy (−), 0.06 eV for Bi on I (−, spin 1/2), 0.25 eV for I on Bi (4−), 0.40 eV for the Bi vacancy (2−, spin 1/2), 0.74 eV for I on Bi (3−, spin 1/2), 0.50 eV for I on Bi (2−), 0.77 eV for interstitial I (−) and 2.07 eV for I on Bi (−, spin 1/2). Where a defect costs more at a greater charge, by these energies it never takes that charge with the Fermi level in the gap. Around the Bi vacancy (3−), its 6 nearest I (at first 3.09 Å away) move by under 0.05 Å on average.", "HSE06 often falls short in a gap this wide. DD-RSH-CAM, a hybrid whose exact exchange follows the crystal's screening in r²SCAN, puts the band edges 3.3 eV apart, by our DFT code and without spin–orbit coupling. With its edges in place of HSE06's, the same defects would give a p-type limit of 0.67 eV. In our tests on four oxides and nitrides, published n-type limits lay within about 0.2 eV of DD-RSH-CAM's, and three p-type ones between the two hybrids'.", "Interstitial Bi (5+), interstitial Bi (4+), I on Bi (4+) and I on Bi (3+) are left out, since each doesn't hold that charge here, and takes electrons from the valence band or from distant atoms. Whether a defect holds a charge was tested only in PBEsol or r²SCAN, so a state that is left out might be held with the Fermi level between r²SCAN's band edge and HSE06's. A hole or an electron in a wide orbital that is made of a band's own states is taken to move with that band's edge from r²SCAN to HSE06. The formation energies above include that change, which is 0.21 eV for Bi on I (4−)."]}, "run_times": {"this_property": ["Our DFT code, r²SCAN single point, 2 runs (8 atoms): 8 s (36 k-points) and 12 s (150 k-points) on 4 vCPUs (AMD EPYC).", "Our DFT code, r²SCAN single point with band energies, 3 runs (8 atoms, 36 k-points): from 8 s (bands at 3 k-points) to 15 s (bands at 38 k-points) on 4 vCPUs (AMD EPYC), summing to 34 s.", "Our DFT code, HSE06 single point (8 atoms, 36 k-points): 43 s on 16 vCPUs (AMD EPYC).", "Our DFT code, r²SCAN single point with band energies (8 atoms, 4×4×4 k-mesh, bands at 4 k-points): 11 s on 4 vCPUs (AMD EPYC).", "Our DFT code, r²SCAN DFPT Γ-point phonons, permittivity and Born charges with their ground state (8 atoms, 4×4×4 k-mesh, further k-points of its own for the field's response): 37 s on 16 vCPUs (AMD EPYC).", "pydefect, finite-size charge corrections, 65 runs: 2 to 3 s each on 4 vCPUs, summing to 2.7 min.", "Our DFT code, r²SCAN DFPT permittivity and Born charges with their ground state (8 atoms, 4×4×4 k-mesh, further k-points of its own for the field's response): 29 s on 16 vCPUs (AMD EPYC).", "Our DFT code, RPA@r²SCAN dielectric matrix at one q-point with its ground state (8 atoms, 2 k-points, 1,435 empty bands, 150 eV screening cutoff): 63 s on 16 vCPUs (Intel Xeon).", "Our DFT code, DD-RSH-CAM single point (8 atoms, 36 k-points): 83 s on 16 vCPUs (Intel Xeon).", "Its runs, timed or not, include those on the perfect crystal, and any on an element, but not those behind its hull of competing phases."]}}